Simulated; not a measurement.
{"formula": "Hg4CdS5", "space_group": "P3m1", "property": "band gap", "method": {"name": "HSE06, without phonons or spin–orbit coupling, but for the values that name the coupling", "program": "dft"}, "notes": ["The change that spin–orbit coupling makes to the gap is from HSE06 made self-consistent with it."], "structure": {"cell": {"a": 4.165, "c": 33.946}, "sites": [["Hg", "1a", 0, 0, 0], ["Hg", "1a", 0, 0, 0.1988], ["Hg", "1a", 0, 0, 0.3979], ["Hg", "1a", 0, 0, 0.5987], ["Hg", "1a", 0, 0, 0.7994], ["Hg", "1b", "1/3", "2/3", 0.4984], ["Hg", "1b", "1/3", "2/3", 0.6991], ["Hg", "1b", "1/3", "2/3", 0.8998], ["Cd", "1b", "1/3", "2/3", 0.1], ["Cd", "1b", "1/3", "2/3", 0.2989], ["S", "1a", 0, 0, 0.1235], ["S", "1a", 0, 0, 0.3225], ["S", "1a", 0, 0, 0.5233], ["S", "1a", 0, 0, 0.724], ["S", "1a", 0, 0, 0.9247], ["S", "1b", "1/3", "2/3", 0.025], ["S", "1b", "1/3", "2/3", 0.224], ["S", "1b", "1/3", "2/3", 0.423], ["S", "1b", "1/3", "2/3", 0.6237], ["S", "1b", "1/3", "2/3", 0.8244]], "relaxed_in": "r²SCAN+rVV10", "starting_structure": "a calculated one from the Alexandria database"}, "values": {"band_gap_eV": 0.66, "gap_type": "direct", "valence_top_at": "Γ", "conduction_bottom_at": "Γ", "least_direct_gap_eV": 0.66, "band_gap_with_spin_orbit_eV": 0.63, "least_direct_gap_with_spin_orbit_eV": 0.63}, "ground_state": {"method": "r²SCAN+rVV10", "program": "dft", "energy_above_hull_meV_per_atom": 36, "band_gap_eV": 0.07, "band_gap_with_spin_orbit_eV": 0.0, "magnetic_order": "none"}, "notes_on_the_results": {"on_the_method": {"known_error": "In our tests on 27 semiconductors to which it gave under 1 eV, HSE06 missed the measured gap by 0.2 eV on average."}}, "run_times": {"this_property": ["HSE06 single point, 3 runs (20 atoms): from 23 s (16 k-points) to 59 s (49 k-points) on 16 vCPUs (AMD EPYC), summing to 2.0 min.", "HSE06 single point with band energies (20 atoms, 49 k-points, bands at 4 k-points): 57 s on 32 vCPUs (AMD EPYC).", "HSE06 single point with band energies, 2 runs (20 atoms, bands at 4 k-points): 53 s (16 k-points) and 1.9 min (25 k-points) on 16 vCPUs.", "HSE06+SOC single point (20 atoms, 25 k-points): 4.2 min on 32 vCPUs (Intel Xeon).", "HSE06+SOC single point with band energies (20 atoms, 25 k-points, bands at 4 k-points): 21 min on 8 vCPUs (AMD EPYC).", "Together these used 6.9 vCPU-hours."]}}